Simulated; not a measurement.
{"formula": "RhGeTe", "space_group": "Pbca", "property": "point defect", "of": {"defect": "I on Te's site"}, "method": {"name": "DD-RSH-CAM supercell at one k-point, with the atoms held where r²SCAN left them after a search in PBEsol, and corrected for its size", "program": "VASP 6.6.1, with our DFT code for the band gap and the permittivities, and pydefect 0.10.1 for the correction", "known_error": "Seventeen donors' levels were 0.19 eV from measured ones on average, but the six deeper than 0.1 eV were 0.4 off and the worst 1.7."}, "notes": ["Only the nearest neighbours are listed, so longer bonds may be left out.", "A shallow level's depth isn't the hybrid's own, since the model takes its mass and permittivity from the study in r²SCAN."], "caution": "Some of these results are doubtful; see the notes after them.", "structure": {"cell": {"a": 6.39, "b": 6.423, "c": 11.611}, "sites": [["Rh", "8c", 0.0035, 0.1126, 0.1105], ["Ge", "8c", 0.1549, 0.7322, 0.5699], ["Te", "8c", 0.1161, 0.5022, 0.8261]], "relaxed_in": "r²SCAN", "starting_structure": "a calculated one from the Materials Project"}, "values": {"host_band_gap_eV": 0.5, "stable_charges": [1, 0], "further_charges_may_be_stable": true, "transition_levels": [{"charges": "+1/0", "above_valence_band_eV": 0.5, "below_conduction_band_eV": 0.0, "kind": "shallow donor"}]}, "ground_state": {"method": "r²SCAN", "program": "our DFT code", "energy_above_hull_meV_per_atom": 0, "magnetic_order": "none"}, "notes_on_the_results": {"notes": ["Those differ slightly, which adds to the error of any difference between the runs, and can by itself fail a check.", "Charges from +1 to −1 were calculated, in a supercell of 96 atoms whose images lie 12.8 Å apart. There, at one mean-value k-point, away from Γ, VASP relaxed ten defect structures with PBEsol, and then, with r²SCAN, the best at each charge that the defect held. A relaxation stops, often at its first step in the second functional, once it is predicted to gain under 4 meV more in the first or 8 meV in the second, and that gain is counted. One that runs out of steps may have up to 50 meV left. The size correction (after Kumagai and Oba) uses a static permittivity of 26 to 29 by axis, from our DFT code's perturbation theory with r²SCAN. That functional gives this crystal a direct gap of only 0.49 eV, so the permittivity is a rough one, from a coarse k-mesh that avoids the points of high symmetry.", "VASP then ran DD-RSH-CAM on two of the defect's structures and on the perfect cell, with the atoms held. Those are the states that were stable in r²SCAN or might become so, and the hybrid hasn't tested any other charge. The valence-band top is the perfect cell's highest level, moved by r²SCAN's step from its k-point to the true top, and the gap of 0.5 eV is DD-RSH-CAM's by our DFT code. These values leave out spin–orbit coupling, which hardly changes the ground state's gap. DD-RSH-CAM's share of exact exchange falls from 100% at short range to 4% at long range, which is the inverse of the crystal's electronic permittivity, and is half way between at 0.4 Å. Where a band edge is made of d levels whose shell isn't full, DD-RSH-CAM's gap can be far too wide: by 1 to 3 eV in the monoxides from MnO to NiO (Liu et al., 2020, J. Phys.: Condens. Matter 32, 015502). In our tests it is 0.7 eV too wide in TiO₂, whose shell is empty, and in LiCoO₂, whose cobalt has no moment, it is 6.5 eV where HSE06 gives 4.2.", "As the Fermi level rises through the gap, the defect's charge goes from +1 to 0. (+1/0) is shallow: no deeper state of its electron was found, and a hydrogen-like model with a calculated band mass of 0.51 free-electron masses binds it by under 0.01 eV. No negative state was found to be stable in the gap.", "Counting from the valence-band top, the study from r²SCAN's energies, in HSE06's gap of 0.7 eV, has (+1/0) shallow, under 0.01 eV from the conduction-band bottom by a hydrogen-like model.", "At a charge of +1, it has 3 Rh at 2.72 Å and 1 Ge at 2.92 Å, where Te had 3 Rh at 2.70 Å and 1 Ge at 2.73 Å.", "In DD-RSH-CAM some of the charge is in a band at a charge of 0, so that state is left out.", "This method can miss carriers that trap themselves on low-spin Co in its oxides, so it may miss one on Rh here, and a shallow level may in truth be deep. At a charge of −1 the extra electrons spread widely from each of the search's usual starting structures that settled in PBEsol, whose conduction band lies too low. So four distorted starting structures were relaxed again at a k-point where that band lies 0.31 eV higher. None gave a settled structure with those electrons localised in the gap. A DX centre isn't ruled out.", "These further numbers aren't settled. A state at a charge of 0 isn't counted, since some of the charge is in a band. If it is counted, then by DD-RSH-CAM's own states, at +1 and 0, (+1/0) lies 0.11 eV inside the conduction band. The energy of so spread an electron depends on the cell. At its one k-point, the perfect crystal's lowest empty level lies 0.29 eV above the conduction-band bottom, and the electron gains up to 0.07 eV by exchange with itself.", "The remaining notes are on the crystal's structure and ground state.", "The ground state's band edges weren't searched for again with spin–orbit coupling, so its gap with that may be too wide.", "In r²SCAN, a gap as narrow as this crystal's is often half the real one, or less."]}, "run_times": {"this_property": ["Our DFT code, r²SCAN DFPT permittivity and Born charges with their ground state (24 atoms, 90 k-points, further k-points of its own for the field's response): 3.7 min on 16 vCPUs (AMD EPYC).", "Our DFT code, RPA@r²SCAN dielectric matrix at one q-point with its ground state (24 atoms, 2 k-points, 1,988 empty bands, 150 eV screening cutoff): 1.8 min on 16 vCPUs (AMD EPYC).", "Our DFT code, DD-RSH-CAM single point, 2 runs (24 atoms, 54 k-points): 5.7 to 5.9 min each on 32 vCPUs (AMD EPYC).", "Our DFT code, DD-RSH-CAM's screened stand-in single point with band energies (24 atoms, 54 k-points, bands at 5 k-points): 8.4 min on 32 vCPUs (AMD EPYC).", "Our DFT code, r²SCAN single point (24 atoms, 18 k-points): 15 s on 4 vCPUs (Intel Xeon 6975P-C).", "Our DFT code, HSE06 single point with band energies (24 atoms, 54 k-points, bands at 5 k-points): 7.0 min on 32 vCPUs (AMD EPYC).", "Our DFT code, HSE06 single point (24 atoms, 54 k-points): 3.8 min on 32 vCPUs (AMD EPYC).", "Our DFT code, r²SCAN single point with band energies (24 atoms, 75 k-points, bands at 4 k-points): 35 s on 4 vCPUs (Intel Xeon 6975P-C).", "Our DFT code, r²SCAN DFPT permittivity and Born charges with their ground state (24 atoms, 18 k-points): 9.4 min on 16 vCPUs (AMD EPYC).", "Our DFT code, r²SCAN DFPT Γ-point phonons with their ground state (24 atoms, 18 k-points): 90 min on 16 vCPUs (AMD EPYC).", "pydefect, finite-size charge corrections, 10 runs: 2 to 4 s each on 4 vCPUs (AMD EPYC), summing to 28 s.", "Its runs, timed or not, include those on the perfect crystal, and the semilocal search for the defect's structures."]}}